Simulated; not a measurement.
{"formula": "Ba3SrZn2W2O12", "space_group": "R3m", "property": "point defect", "of": {"defect": "W vacancy", "site": ["W", "3a", 0, 0, 0.8739]}, "method": {"name": "HSE06 supercell at one k-point, with the atoms held where r²SCAN left them after a search in PBEsol, and corrected for its size", "program": "VASP 6.6.1, with our DFT code for the band gap and the permittivities, and pydefect 0.10.1 for the correction"}, "notes": ["Each charge's spin was chosen at a k-point that splits degenerate levels, and in PBEsol unless another came close there, so a higher one may be the true one. Only the nearest neighbours are listed, so longer bonds may be left out.", "The remaining notes are on the crystal's structure and ground state.", "In a wide-gap oxide of Ti, V, Nb, Ta, Mo or W, the gap in r²SCAN is typically 0 to 15% below the measured edge of absorption, by our tests."], "caution": "Some of these results are doubtful; see the notes after them.", "structure": {"cell": {"a": 5.716, "c": 27.984}, "sites": [["Ba", "3a", 0, 0, 0], ["Ba", "3a", 0, 0, 0.2499], ["Ba", "3a", 0, 0, 0.4997], ["Sr", "3a", 0, 0, 0.7498], ["Zn", "3a", 0, 0, 0.1246], ["Zn", "3a", 0, 0, 0.6251], ["W", "3a", 0, 0, 0.3756], ["W", "3a", 0, 0, 0.8739], ["O", "9b", 0.1576, 0.8424, 0.8339], ["O", "9b", 0.1599, 0.8401, 0.3362], ["O", "9b", 0.1745, 0.8255, 0.0816], ["O", "9b", 0.1748, 0.8252, 0.5806]], "relaxed_in": "r²SCAN", "starting_structure": "a calculated one from the Materials Project"}, "values": {"host_band_gap_eV": 4.48, "stable_charges": null, "transition_levels": [{"charges": "+4/+3", "above_valence_band_eV": 0.48, "below_conduction_band_eV": 4.01}, {"charges": "+3/+2", "above_valence_band_eV": 1.66, "below_conduction_band_eV": 2.82}, {"charges": "+2/+1", "above_valence_band_eV": null, "below_conduction_band_eV": null}, {"charges": "+1/-2", "above_valence_band_eV": null, "below_conduction_band_eV": null}, {"charges": "-2/-6", "above_valence_band_eV": null, "below_conduction_band_eV": null}]}, "ground_state": {"method": "r²SCAN", "program": "our DFT code", "energy_above_hull_meV_per_atom": 6, "magnetic_order": "none"}, "notes_on_the_results": {"notes": ["Charges from +4 to −6 were calculated, in a supercell of 60 atoms whose images lie 9.9 Å apart. There, at one mean-value k-point, away from Γ, VASP relaxed 90 defect structures with PBEsol, and then, with r²SCAN, the best at each charge that the defect held. A relaxation stops, often at its first step in the second functional, once it is predicted to gain under 4 meV more in the first or 8 meV in the second, and that gain is counted. One that runs out of steps may have up to 50 meV left. The size correction (after Kumagai and Oba) uses a static permittivity of 34 to 36 by axis. Of two sites it is on the one that is lowest at a charge of −6, by 0.14 eV in PBEsol. Its other charges were started only there, and on another site its levels may differ.", "VASP then ran HSE06 on eleven of the defect's structures and on the perfect cell, with the atoms held. Those are the states that were stable in r²SCAN or might become so, and the hybrid hasn't tested any other charge. The valence-band top is the perfect cell's highest level, moved by r²SCAN's step from its k-point to the true top, and the gap of 4.5 eV is HSE06's by our DFT code. These values leave out spin–orbit coupling, which narrows the ground state's gap by 0.09 eV.", "The study in r²SCAN has these doubts. The closed shell at a charge of 0 came out unstable beside a stable open one, from whose structure it wasn't started. So a lower form or spin of it may have been missed, and its energy and levels aren't settled. That charge may be the lowest in mid-gap, so the energy there isn't settled. The hybrid ran only on its structures, so a level beside a charge of 0 isn't settled here either.", "A hybrid can put a charge's structures and spins in another order than r²SCAN does, and tends to favour bonds between anions. So any other one that r²SCAN had relaxed was to be repeated too, if by r²SCAN's differences of energy it would come within 0.2 eV of being stable in HSE06, or within 0.8 eV where it has more such bonds than r²SCAN's choice. None came so near.", "The level (+4/+3) lies 0.48 eV above the valence-band top and 4.01 eV below the conduction-band bottom. (+3/+2) lies 1.66 eV above the valence-band top and 2.82 eV below the conduction-band bottom. (+1/−2) isn't settled, and came out 2.00 eV above the valence-band top and 2.48 eV below the conduction-band bottom. It takes more than one electron at once (negative U), and there the charge 0 lies 1.26 eV higher and −1 lies 0.17 eV higher.", "At a charge of −6, its 6 nearest O (at first 1.92 Å away) move about 0.3 Å outwards. At a charge of −2, one O atom nearby moves 1.5 Å, and then has 2 O at 1.48 Å. At a charge of +1, with one unpaired electron and 82% of the atoms' spin on two O, one O atom nearby moves 1.7 Å, and then has 1 O at 1.41 Å, while one other O atom moves 1.6 Å, and 5 atoms have between them formed 3 O–O bonds of 1.41 to 1.47 Å. At a charge of +2, with two unpaired electrons and 88% of the atoms' spin on five O, one O atom nearby moves 1.9 Å, and then has 1 O at 1.38 Å, while one other O atom moves 1.5 Å, and 6 atoms have between them formed 3 O–O bonds of 1.36 to 1.39 Å. At a charge of +3, with one unpaired electron and 90% of the atoms' spin on five O, one O atom nearby moves 1.6 Å, and then has 2 O at 1.42 Å, while one other O atom moves 1.3 Å towards the site, and 6 atoms have between them formed 4 O–O bonds of 1.39 to 1.43 Å.", "At a charge of −3, HSE06 leaves a force of 2.1 eV/Å, net of any in the perfect cell, on an atom of a localised state that misses being stable by 0.30 eV, so that state might gain up to some tenths of an eV by relaxing.", "At a charge of −4 or above, the vacancy's holes can bond the anions around it in many ways. So further starting structures brought those anions together, or moved one towards the empty site. The most promising new structures, if any, were also relaxed in r²SCAN, and count where it finds them clearly lower. A still lower one isn't ruled out. At a charge of −6 the correction for the cell's size is 4.0 eV. It takes the charge as a point, and hasn't been tested here at so high a charge, so what rests on that state is less sure than usual. Not every starting structure settled in the search for a distortion that traps a hole at a charge of −6, so a lower state at a charge of −5 may have been missed.", "The charge +2 is stable by only 0.11 eV, which is within this method's error, so it may not be stable at all. In such a compound of W, HSE06's gap may be too wide as well as too narrow, and the levels' depths err with it.", "Separate calculations, on this crystal or similar ones, suggest that, at a charge of −4, −5 or −6, the vacancy may have a lower structure than this search found, in which an atom of another element has left its own site for the empty one. So the values that this is estimated to change most aren't given, and others may be off by some tenths of an eV. The other values and notes are for the structures that were found, which may persist behind a barrier that wasn't calculated."], "on_the_method": {"known_error": "This sort of defect wasn't checked systematically, but donors' levels deeper than 0.1 eV were 0.3 eV from measured ones on average, and anion vacancies' 0.5 eV."}}, "run_times": {"this_property": ["Our DFT code, r²SCAN single point (20 atoms, 32 k-points): 15 s on 4 vCPUs (Intel Xeon).", "Our DFT code, HSE06 single point with band energies (20 atoms, 25 k-points, bands at 3 k-points): 63 s on 16 vCPUs (AMD EPYC).", "Our DFT code, r²SCAN single point with band energies (20 atoms, 108 k-points, bands at 4 k-points): 24 s on 4 vCPUs (Intel Xeon).", "Our DFT code, r²SCAN DFPT Γ-point phonons, permittivity and Born charges with their ground state (20 atoms, 32 k-points, further k-points of its own for the field's response): 41 s on 16 vCPUs (AMD EPYC).", "pydefect, finite-size charge corrections, 119 runs: 1 to 4 s each on 4 vCPUs, summing to 4.9 min.", "Its runs, timed or not, include those on the perfect crystal, and the semilocal search for the defect's structures."]}}